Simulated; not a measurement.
{"series": "Mn on Ga's site in different crystals", "what_changes": "the host, in order of its band gap", "about": "These values are gathered from the members' own records, and the series may have further members that aren't given here. A pair of members is compared in the methods that have both. The methods disagree on it if two put it in opposite orders, each by more than any stated margin, and it's otherwise too close to tell if one is within that margin. Signs are counted likewise. A percentage is null where the mean size is within the margin. Agreement between methods doesn't show that they're right.", "quantities": [{"quantity": "the donor level, at which it stops being positive, in eV below the conduction-band bottom", "methods_and_checks": ["Each member is one guest atom in a supercell at one k-point, corrected for the cell's size, and usually by a larger cell in r²SCAN, which in narrow gaps has four. With VASP its structures were searched for in PBEsol and relaxed in r²SCAN, with rVV10 where that is named. The hybrids HSE06 and DD-RSH-CAM, in our DFT code, start mainly from those and from each other's, and r²SCAN's levels are set against HSE06's band edges, so the three aren't independent. Spin–orbit coupling is left out. Where an element has several sites, members may be on different ones. A value that isn't settled is left out, and the members' own records have further doubts. On 104 measured levels r²SCAN was 14% of the gap off on average, which passed our mark. It missed on 3d metals on a site and in Ge. On 105 measured levels HSE06 was 13% of the gap off on average, which passed our mark. It missed on 3d metals on a site, on interstitials and in Ge. On 98 measured levels DD-RSH-CAM was 16% of the gap off on average, which passed our mark. It missed on 3d metals on a site, on interstitials, in Ge, on single acceptors, on interstitial hydrogen and on 3d metals. The tests of the method as it's run here weren't blind: the calculation, and our rules for which values count, were refined after results on those cases had been seen, though nothing was fitted to them. In earlier blind tests against measurement, all three passed our mark on hydrogen and missed it on single donors, and r²SCAN passed it on 3d metals and missed it on single acceptors. A level in the gap is never negative, so the tally of signs says nothing here."], "members": [{"member": "GaSb (F-43m)", "note": "None was found in HSE06 and DD-RSH-CAM. None is counted, though there may be one, in r²SCAN+rVV10."}, {"member": "GaAlSb2 (P-4m2)", "note": "None was found in HSE06 and DD-RSH-CAM. None is counted, though there may be one, in r²SCAN+rVV10."}, {"member": "GaAs (F-43m)", "note": "None was found in HSE06 and DD-RSH-CAM. None is counted, though there may be one, in r²SCAN."}, {"member": "Ga7AlAs8 (F-43m)", "note": "None is counted, though there may be one, in each method."}, {"member": "Ga3AlAs4 (P-43m)", "note": "None was found in r²SCAN and HSE06. None is counted, though there may be one, in DD-RSH-CAM. It has no larger supercell."}, {"member": "GaAlAs2 (P-4m2)", "note": "None was found in HSE06 and DD-RSH-CAM. None is counted, though there may be one, in r²SCAN."}, {"member": "ZnInGaO4 (R3m)", "note": "It isn't settled in HSE06 and DD-RSH-CAM.", "r²SCAN": 1.99}, {"member": "GaP (F-43m)", "note": "None was found in HSE06 and DD-RSH-CAM. None is counted, though there may be one, in r²SCAN."}, {"member": "Ga3AlP4 (P-43m)", "note": "It isn't settled in DD-RSH-CAM.", "r²SCAN": 2.04, "HSE06": 2.27}, {"member": "GaAl3P4 (P-43m)", "r²SCAN": 1.91, "HSE06": 2.16, "DD-RSH-CAM": 2.25}, {"member": "GaN (P6_3mc)", "r²SCAN": 1.85, "HSE06": 2.33, "DD-RSH-CAM": 2.87}, {"member": "Ga2O3 (C2/m)", "note": "It isn't settled in DD-RSH-CAM.", "r²SCAN": 1.5, "HSE06": 2.07}, {"member": "Ga2O3 (R-3c)", "note": "It has no larger supercell.", "r²SCAN": 1.6, "HSE06": 2.19, "DD-RSH-CAM": 3.42}, {"member": "GaAl7N8 (Cm)", "r²SCAN": 3.48, "HSE06": 3.99, "DD-RSH-CAM": 4.77}], "agreement": {"margin": 0.05, "all methods": {"on_each_member's_sign": {"agree": 6, "disagree": 0}, "on_each_pair's_order": {"agree": 11, "disagree": 4}}, "HSE06 against r²SCAN": {"on_each_member's_sign": {"agree": 6, "disagree": 0}, "on_each_pair's_order": {"agree": 12, "disagree": 2, "too_close_to_tell": 1}, "mean_difference": 0.438, "mean_absolute_difference_as_percent_of_the_mean_size": 21.2, "mean_absolute_difference_in_changes_between_members_as_percent_of_their_mean_size": 24.7}, "DD-RSH-CAM against r²SCAN": {"on_each_member's_sign": {"agree": 4, "disagree": 0}, "on_each_pair's_order": {"agree": 3, "disagree": 3}, "mean_difference": 1.12, "mean_absolute_difference_as_percent_of_the_mean_size": 50.6, "mean_absolute_difference_in_changes_between_members_as_percent_of_their_mean_size": 82.6}}}, {"quantity": "the acceptor level, at which it turns negative, in eV above the valence-band top", "methods_and_checks": ["Each member is one guest atom in a supercell at one k-point, corrected for the cell's size, and usually by a larger cell in r²SCAN, which in narrow gaps has four. With VASP its structures were searched for in PBEsol and relaxed in r²SCAN, with rVV10 where that is named. The hybrids HSE06 and DD-RSH-CAM, in our DFT code, start mainly from those and from each other's, and r²SCAN's levels are set against HSE06's band edges, so the three aren't independent. Spin–orbit coupling is left out. Where an element has several sites, members may be on different ones. A value that isn't settled is left out, and the members' own records have further doubts. On 104 measured levels r²SCAN was 14% of the gap off on average, which passed our mark. It missed on 3d metals on a site and in Ge. On 105 measured levels HSE06 was 13% of the gap off on average, which passed our mark. It missed on 3d metals on a site, on interstitials and in Ge. On 98 measured levels DD-RSH-CAM was 16% of the gap off on average, which passed our mark. It missed on 3d metals on a site, on interstitials, in Ge, on single acceptors, on interstitial hydrogen and on 3d metals. The tests of the method as it's run here weren't blind: the calculation, and our rules for which values count, were refined after results on those cases had been seen, though nothing was fitted to them. In earlier blind tests against measurement, all three passed our mark on hydrogen and missed it on single donors, and r²SCAN passed it on 3d metals and missed it on single acceptors. A level in the gap is never negative, so the tally of signs says nothing here."], "members": [{"member": "GaSb (F-43m)", "note": "A spread carrier makes it less sure in HSE06 and DD-RSH-CAM.", "r²SCAN+rVV10": 0.12, "HSE06": 0.1, "DD-RSH-CAM": 0.13}, {"member": "GaAlSb2 (P-4m2)", "note": "A spread carrier makes it less sure in HSE06 and DD-RSH-CAM.", "r²SCAN+rVV10": 0.1, "HSE06": 0.11, "DD-RSH-CAM": 0.14}, {"member": "GaAs (F-43m)", "note": "A spread carrier makes it less sure in HSE06 and DD-RSH-CAM.", "r²SCAN": 0.24, "HSE06": 0.22, "DD-RSH-CAM": 0.23}, {"member": "Ga7AlAs8 (F-43m)", "note": "A spread carrier makes it less sure in HSE06 and DD-RSH-CAM.", "r²SCAN": 0.29, "HSE06": 0.28, "DD-RSH-CAM": 0.29}, {"member": "Ga3AlAs4 (P-43m)", "note": "It isn't settled in DD-RSH-CAM. It has no larger supercell.", "r²SCAN": 0.2, "HSE06": 0.0}, {"member": "GaAlAs2 (P-4m2)", "note": "A spread carrier makes it less sure in HSE06 and DD-RSH-CAM.", "r²SCAN": 0.28, "HSE06": 0.28, "DD-RSH-CAM": 0.3}, {"member": "ZnInGaO4 (R3m)", "note": "None is counted, though there may be one, in r²SCAN. It isn't settled in HSE06 and DD-RSH-CAM."}, {"member": "GaP (F-43m)", "note": "A spread carrier makes it less sure in HSE06 and DD-RSH-CAM.", "r²SCAN": 0.39, "HSE06": 0.37, "DD-RSH-CAM": 0.38}, {"member": "Ga3AlP4 (P-43m)", "note": "It isn't settled in DD-RSH-CAM.", "r²SCAN": 0.67, "HSE06": 0.41}, {"member": "GaAl3P4 (P-43m)", "r²SCAN": 0.75, "HSE06": 0.46, "DD-RSH-CAM": 0.42}, {"member": "GaN (P6_3mc)", "r²SCAN": 1.96, "HSE06": 1.59, "DD-RSH-CAM": 1.59}, {"member": "Ga2O3 (C2/m)", "note": "It isn't settled in DD-RSH-CAM.", "r²SCAN": 3.69, "HSE06": 3.38}, {"member": "Ga2O3 (R-3c)", "note": "It has no larger supercell.", "r²SCAN": 3.75, "HSE06": 3.37, "DD-RSH-CAM": 3.72}, {"member": "GaAl7N8 (Cm)", "r²SCAN": 2.63, "HSE06": 2.23, "DD-RSH-CAM": 2.32}], "agreement": {"margin": 0.05, "all methods": {"on_each_member's_sign": {"agree": 12, "disagree": 0, "too_close_to_tell": 1}, "on_each_pair's_order": {"agree": 63, "disagree": 0, "too_close_to_tell": 9}}, "r²SCAN against HSE06": {"on_each_member's_sign": {"agree": 10, "disagree": 0, "too_close_to_tell": 1}, "on_each_pair's_order": {"agree": 48, "disagree": 0, "too_close_to_tell": 7}, "mean_difference": 0.205, "mean_absolute_difference_as_percent_of_the_mean_size": 18.0, "mean_absolute_difference_in_changes_between_members_as_percent_of_their_mean_size": 13.7}, "DD-RSH-CAM against HSE06": {"on_each_member's_sign": {"agree": 10, "disagree": 0}, "on_each_pair's_order": {"agree": 42, "disagree": 0, "too_close_to_tell": 3}, "mean_difference": 0.051, "mean_absolute_difference_as_percent_of_the_mean_size": 6.5, "mean_absolute_difference_in_changes_between_members_as_percent_of_their_mean_size": 8.3}, "r²SCAN+rVV10 against HSE06": {"on_each_member's_sign": {"agree": 2, "disagree": 0}, "on_each_pair's_order": {"agree": 0, "disagree": 0, "too_close_to_tell": 1}, "mean_difference": 0.005, "mean_absolute_difference_as_percent_of_the_mean_size": 14.3, "mean_absolute_difference_in_changes_between_members_as_percent_of_their_mean_size": null}}}, {"quantity": "formation energy from the elements at 0 K, with the Fermi level in mid-gap, in eV", "methods_and_checks": ["The guest comes from its element at 0 K, and any atom that it replaces returns to its own, so no compound limits their chemical potentials. The Fermi level is in the middle of HSE06's gap, and each method has its own lowest charge there. The elements have r²SCAN's structures and magnetic orders in each method, but for weak moments and moves worth under 0.05 eV, and any change that r²SCAN found in a larger supercell is added in each. Unless it's noted otherwise, the r²SCAN and rev-vdW-DF2 values are VASP's, shifted by our DFT code's difference from it on single points in r²SCAN. The HSE06 value comes from the same code and supercells as its levels, with no dispersion forces. The rev-vdW-DF2 value comes from single points in VASP on r²SCAN's structures and spins, at each charge within 0.5 eV of the lowest in r²SCAN. HSE06's and rev-vdW-DF2's formation energies haven't been checked against measurements."], "members": [{"member": "GaSb (F-43m)", "note": "HSE06's value rests on elemental Mn, and a hybrid is poorly suited to a magnetic metal.", "r²SCAN+rVV10": 0.51, "HSE06": -0.06, "rev-vdW-DF2": 1.1}, {"member": "GaAlSb2 (P-4m2)", "note": "HSE06's value rests on elemental Mn, and a hybrid is poorly suited to a magnetic metal.", "r²SCAN+rVV10": 0.56, "HSE06": -0.06, "rev-vdW-DF2": 1.18}, {"member": "GaAs (F-43m)", "note": "HSE06's value rests on elemental Mn, and a hybrid is poorly suited to a magnetic metal.", "r²SCAN": 0.48, "HSE06": 0.04, "rev-vdW-DF2": 1.13}, {"member": "Ga7AlAs8 (F-43m)", "note": "HSE06's value rests on elemental Mn, and a hybrid is poorly suited to a magnetic metal.", "r²SCAN": 0.49, "HSE06": 0.04, "rev-vdW-DF2": 1.14}, {"member": "Ga3AlAs4 (P-43m)", "note": "HSE06's value rests on elemental Mn, and a hybrid is poorly suited to a magnetic metal. It has no larger supercell.", "r²SCAN": 0.46, "HSE06": -0.02, "rev-vdW-DF2": 1.15}, {"member": "GaAlAs2 (P-4m2)", "note": "HSE06's value rests on elemental Mn, and a hybrid is poorly suited to a magnetic metal.", "r²SCAN": 0.44, "HSE06": -0.06, "rev-vdW-DF2": 1.12}, {"member": "ZnInGaO4 (R3m)", "r²SCAN": -0.12, "rev-vdW-DF2": 0.38}, {"member": "GaP (F-43m)", "note": "HSE06's value rests on elemental Mn, and a hybrid is poorly suited to a magnetic metal.", "r²SCAN": 0.41, "HSE06": -0.04, "rev-vdW-DF2": 0.95}, {"member": "Ga3AlP4 (P-43m)", "note": "HSE06's value rests on elemental Mn, and a hybrid is poorly suited to a magnetic metal.", "r²SCAN": 0.51, "HSE06": 0.03, "rev-vdW-DF2": 1.09}, {"member": "GaAl3P4 (P-43m)", "note": "HSE06's value rests on elemental Mn, and a hybrid is poorly suited to a magnetic metal.", "r²SCAN": 0.69, "HSE06": 0.17, "rev-vdW-DF2": 1.29}, {"member": "GaN (P6_3mc)", "note": "The charge in mid-gap is 0 in r²SCAN, −1 in HSE06, +1 in rev-vdW-DF2. HSE06's value rests on elemental Mn, and a hybrid is poorly suited to a magnetic metal.", "r²SCAN": 1.32, "HSE06": 1.14, "rev-vdW-DF2": 1.69}, {"member": "Ga2O3 (C2/m)", "note": "HSE06's value rests on elemental Mn, and a hybrid is poorly suited to a magnetic metal.", "r²SCAN": -0.42, "HSE06": -0.13, "rev-vdW-DF2": -0.2}, {"member": "Ga2O3 (R-3c)", "note": "HSE06's value rests on elemental Mn, and a hybrid is poorly suited to a magnetic metal. It has no larger supercell.", "r²SCAN": -0.49, "HSE06": -0.16, "rev-vdW-DF2": -0.29}, {"member": "GaAl7N8 (Cm)", "note": "The charge in mid-gap is 0 in r²SCAN, −1 in HSE06, 0 in rev-vdW-DF2. HSE06's value rests on elemental Mn, and a hybrid is poorly suited to a magnetic metal.", "r²SCAN": 1.27, "HSE06": 0.71, "rev-vdW-DF2": 1.65}], "agreement": {"margin": 0.1, "all methods": {"on_each_member's_sign": {"agree": 5, "disagree": 1, "too_close_to_tell": 8}, "on_each_pair's_order": {"agree": 52, "disagree": 0, "too_close_to_tell": 37}}, "HSE06 against rev-vdW-DF2": {"on_each_member's_sign": {"agree": 5, "disagree": 0, "too_close_to_tell": 8}, "on_each_pair's_order": {"agree": 41, "disagree": 0, "too_close_to_tell": 37}, "mean_difference": -0.877, "mean_absolute_difference_as_percent_of_the_mean_size": 84.4, "mean_absolute_difference_in_changes_between_members_as_percent_of_their_mean_size": 78.3}, "r²SCAN against rev-vdW-DF2": {"on_each_member's_sign": {"agree": 11, "disagree": 1}, "on_each_pair's_order": {"agree": 49, "disagree": 0, "too_close_to_tell": 17}, "mean_difference": -0.505, "mean_absolute_difference_as_percent_of_the_mean_size": 50.2, "mean_absolute_difference_in_changes_between_members_as_percent_of_their_mean_size": 28.7}, "r²SCAN+rVV10 against rev-vdW-DF2": {"on_each_member's_sign": {"agree": 2, "disagree": 0}, "on_each_pair's_order": {"agree": 0, "disagree": 0, "too_close_to_tell": 1}, "mean_difference": -0.605, "mean_absolute_difference_as_percent_of_the_mean_size": 53.1, "mean_absolute_difference_in_changes_between_members_as_percent_of_their_mean_size": null}}}]}